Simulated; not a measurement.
{"formula": "Pd4Sn3Si", "space_group": "Pm", "property": "band gap", "method": {"name": "HSE06, without phonons or spin–orbit coupling", "program": "dft", "known_error": "In our tests HSE06 closed several narrow gaps, of up to 0.3 eV, and an optical one of 0.75 eV. A zero can also be false where the real crystal has a lower symmetry."}, "structure": {"cell": {"a": 6.157, "b": 3.695, "c": 6.461, "beta": 90.17}, "sites": [["Pd", "1a", 0, 0, 0], ["Pd", "1a", 0.4485, 0, 0.1043], ["Pd", "1b", -0.0026, 0.5, 0.5846], ["Pd", "1b", 0.4684, 0.5, 0.4554], ["Sn", "1a", 0.297, 0, 0.7031], ["Sn", "1a", 0.7865, 0, 0.3648], ["Sn", "1b", 0.6843, 0.5, 0.8756], ["Si", "1b", 0.1747, 0.5, 0.2062]], "relaxed_in": "r²SCAN", "starting_structure": "a calculated one from the Open Quantum Materials Database"}, "values": {"band_gap_eV": 0.0, "band_gap_with_spin_orbit_eV": null}, "ground_state": {"method": "r²SCAN", "program": "dft", "energy_above_hull_meV_per_atom": 35, "band_gap_eV": 0.0, "band_gap_with_spin_orbit_eV": 0.0, "magnetic_order": "none"}, "notes_on_the_results": {"notes": ["HSE06 with spin–orbit coupling wasn't run, since so plain a metal would have no gap with it either."]}, "run_times": {"this_property": ["HSE06 single point with band energies (8 atoms, 108 k-points, bands at 7 k-points): 35 s on 16 vCPUs (AMD EPYC)."]}}